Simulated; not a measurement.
{"formula": "Sc3SbTe2", "space_group": "C2/c", "property": "plasma frequency and Fermi velocity", "method": {"name": "r²SCAN+rVV10", "program": "The DFT code and BoltzTraP2 26.3.1", "known_error": "In our tests on 28 metals, its plasma frequencies missed the measured ones by 13% in the median and were mostly too high, most of all in the magnets Fe and FeSn, at 1.7 and 2.6 times the measured."}, "notes": ["BoltzTraP2 interpolated the bands from 4319 irreducible k-points. The sums over the Fermi surface are at 300 K, without spin–orbit coupling. The plasma frequency is Drude's, unscreened. All electrons are taken to have one mean free path λ, which isn't calculated. Correlations that make electrons heavier are left out."], "values": {"plasma_frequency_eV": 3.76, "rms_fermi_velocity_1e5_m_per_s": 4.84, "resistivity_times_mean_free_path_1e-16_ohm_m2": 18.0, "lowest_plasma_frequency_eV": 3.2, "highest_plasma_frequency_eV": 4.15, "resistivity_times_mean_free_path_along_best_axis_1e-16_ohm_m2": 15.1, "resistivity_times_mean_free_path_along_worst_axis_1e-16_ohm_m2": 23.4}, "structure": {"cell": {"a": 7.183, "b": 12.443, "c": 7.178, "beta": 109.53}, "sites": [["Sc", "4c", 0.25, 0.25, 0], ["Sc", "8f", 0.2347, 0.0791, 0.4975], ["Sb", "4e", 0, 0.9131, 0.25], ["Te", "4e", 0, 0.2538, 0.25], ["Te", "4e", 0, 0.5823, 0.25]], "relaxed_in": "r²SCAN+rVV10", "starting_structure": "a calculated one from the Alexandria database"}, "ground_state": {"method": "r²SCAN+rVV10", "program": "dft", "energy_above_hull_meV_per_atom": 41, "magnetic_order": "none"}, "notes_on_the_results": {"notes": ["The plasma frequency is 4.15 eV at 12° from [101], 3.86 along b and 3.20 at 12° from [10−1], with a root mean square of 3.76. On their own k-mesh, these sums have 0.58 states per eV and atom at the Fermi level.", "The resistivity times λ is 15.1 × 10⁻¹⁶ Ω m² at 14° from [101], 17.2 along b and 23.4 at 14° from [10−1], with a harmonic mean of 18.0."]}, "run_times": {"this_property": ["r²SCAN+rVV10 single point with band energies, 11 runs (12 atoms, 180 k-points): from 14 s (bands at 88 k-points) to 76 s (bands at 1,439 k-points) on 16 vCPUs (AMD EPYC), summing to 7.9 min.", "BoltzTraP2, band interpolation and Boltzmann transport, 4 runs (12 atoms, 7 bands): from 4 s (88 irreducible k-points) to 12 s (1,550 irreducible k-points) on 4 vCPUs (Intel Xeon), summing to 27 s.", "BoltzTraP2, band interpolation and Boltzmann transport (12 atoms, 7 bands, 4,319 irreducible k-points): 62 s on 32 vCPUs (AMD EPYC).", "Together these used 2.7 vCPU-hours."]}}